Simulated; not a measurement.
{"fragment": "cyclo[CH(SiH)CHCHCHCH]", "formula": "SiC5H6", "face": "NiSi(111)", "about": "Part of a network of reactions for the thermal atomic layer deposition of NiSi on itself. The slab was cut from the crystal at rev-vdW-DF2's lattice (a = 5.156, b = 3.364, c = 5.600 Å), and is 8.2 Å thick, with its lowest 57% of atoms held and Ni and Si outermost. In rev-vdW-DF2 it had the lowest surface energy, by only 1 to 3%, of 39 endings of 9 low-index faces that aren't polar, each in its smallest cell, at chemical potentials midway between those of the film's equilibria with its two neighbouring solids. In rev-vdW-DF2's tests of this slab with Cl, CO and an adatom, a finer k-mesh than the energies' moved an energy of adsorption by up to 0.01 eV (0.8%), a wider cell (where the site was the same) by 0.009 eV (0.7%), and more held layers by 0.03 eV (2.3%), where the percentages are of those energies' mean size.", "method": "Plane-wave PAW DFT. rev-vdW-DF2 made the structures and vibrations, from starts that learned potentials proposed, and r²SCAN+rVV10, optB88-vdW and RPBE are single points on those structures. optB88-vdW is close kin to rev-vdW-DF2, so their agreement shows little, and RPBE has no dispersion, so it binds large fragments too weakly. A star marks what is adsorbed. Each fragment is alone in its cell on a clean face, where a film that grows is crowded and rough. Energies are electronic, with no zero-point energy unless they say so. The slab is Ni42Si48, with its lowest 51 atoms held, in a cell of 1.16 nm² by 25 Å, with a dipole correction. Its k-mesh is 2×2 shifted for structures and 3×3 shifted for energies, which are extrapolated from a Gaussian smearing of 0.2 eV. Each energy had a search for lower electronic states. rev-vdW-DF2's also tested for a magnet, and the other methods have spin only where it found one. Free molecules and solids were relaxed in rev-vdW-DF2 too, in cells and meshes of their own, and each method has one cutoff for them and the slab. Atoms count as bonded within 1.22 times the sum of their covalent radii plus 0.1 Å, and hollows of different stacking aren't told apart. Wavenumbers are with the slab held still, so by the reduced mass the stretch of a bond to one of its atoms is too low, by up to about half where that atom is much the lighter.", "search": "The learned potential PET-MAD relaxed 112 starts, which were made by docking it at random sites. It then tried 96 changes to the lowest. Another learned potential relaxed 144 more starts. DFT relaxed 5 of the proposed structures.", "known_errors": ["Against 9 binding energies of H, O and small molecules on Ru, Rh and Ir, derived from measurements, the mean absolute error was 0.33 eV (29% of the mean size) in rev-vdW-DF2, 0.49 (43%) in r²SCAN+rVV10, 0.33 (29%) in optB88-vdW and 0.29 (25%) in RPBE. In rev-vdW-DF2, all of them were too strong. RPBE's error is mostly that of NH₃ and two alkanes, which it binds too weakly or not at all. In rev-vdW-DF2, 7 differences between them of over 0.2 eV (0.61 on average) were 25% off, and 100% had the right sign. So rev-vdW-DF2 missed our pass mark (0.2 eV and 25%, with differences under 50% off and 85% right in sign). Trends between faces are barely tested. No measured case had a halogen, a precursor or a large ligand, or was on Mo or a compound.", "A random 75 early fragments were searched again, about three times as hard and from another seed. In rev-vdW-DF2 that found a state over 0.1 eV lower (3% of a mean formation energy) in 6 of them, by at most 0.8 eV. The larger ones among them had had about 50 to 65 starts on PET-MAD, where later ones have 112."], "first_starts_that_became_something_else_on_PET-MAD": {"[CH]1[CH][CH]2[SiH][CH]2[CH]1*": 16, "cyclo[CH(Si)CHCHCHCH]* + H*": 5, "(Cp)* + SiH*": 4, "[CH]1[CH][CH]2[CH]3[CH]1[SiH]23*": 2}, "formation_energy_eV": {"reaction": "SiH4(g) + 5 CH4(g) → cyclo[CH(SiH)CHCHCHCH]* + 9 H2(g)", "rev-vdW-DF2": 4.2, "r²SCAN+rVV10": 4.69, "optB88-vdW": 4.37, "RPBE": 6.22, "range": "2.02 eV, 41% of their mean size (0.49 eV without RPBE)", "signs": "agree"}, "in_rev-vdW-DF2": {"bonded": "Si to 1 Ni and 1 Si; C to 1 Ni; C to 1 Si (×3)", "bonds_to_the_slab_Å": {"Si1–Ni(s)": [2.28], "Si1–Si(s)": [2.38], "C5–Ni(s)": [2.08], "C7–Si(s)": [1.92], "C9–Si(s)": [1.98], "C11–Si(s)": [1.94]}, "own_bonds_Å": {"Si1–H2": 1.5, "Si1–C3": 1.93, "C3–C5": 1.54, "C5–C7": 1.55, "C7–C9": 1.55, "C3–C11": 1.54, "C9–C11": 1.55}, "bader_charge_e": -1.65, "bader_charges_e": {"Si1": 1.5, "C3": -0.63, "C5": -0.17, "C7": -0.61, "C9": -0.57, "C11": -0.6}, "work_function_eV": {"clean": 4.92, "with_it": 4.41}, "d_band_centre_of_the_bonded_atoms_when_clean_eV": -1.96, "largest_move_of_a_slab_atom_Å": 0.45, "poses_and_their_eV_above_it_on_the_structures_mesh": [["Si to 1 Ni and 1 Si; C to 1 Ni; C to 1 Si (×3)", 0.0], ["Si to 2 Si; C to 1 Si (×2)", 0.07], ["Si to 1 Ni and 2 Si; C to 1 Si (×3); C to 1 Ni", 0.12], ["Si to 1 Ni and 3 Si; C to 1 Si (×2)", 0.3], ["Si to 1 Ni and 1 Si; C to 1 Si (×2)", 0.31]], "structure_Å": "Si1 0.00 0.00 1.62; H2 0.90 -0.71 2.59; C3 -0.50 1.77 2.22; H4 -0.68 1.79 3.32; C5 0.49 2.86 1.78; H6 1.42 2.93 2.37; C7 -0.32 4.18 1.72; H8 -0.19 4.85 2.58; C9 -1.80 3.76 1.53; H10 -2.42 4.10 2.38; C11 -1.74 2.22 1.43; H12 -2.68 1.71 1.68; Ni(s) 0.44 0.05 -0.61; Si(s) -1.28 -1.38 0.16; Ni(s) 1.09 2.58 -0.19; Si(s) 0.36 4.83 0.05; Si(s) -2.70 4.32 -0.14; Si(s) -1.10 1.86 -0.36"}, "run_times": ["a search for a fragment's poses with the learned potential PET-MAD (102 atoms): 878 s on 16 vCPUs (AMD EPYC).", "relaxations with a learned potential, and not DFT (102 atoms): 21 s on one shared H100.", "rev-vdW-DF2 relaxation of a slab, 6 runs (90 to 102 atoms): 40 to 213 s each on 16 vCPUs (AMD EPYC, Intel Xeon).", "rev-vdW-DF2 single point on a slab, with a search for lower electronic states, 4 runs (90 to 102 atoms): 27 to 442 s each on 16 vCPUs (AMD EPYC).", "r²SCAN+rVV10 single point on a slab, with a search for lower electronic states, 2 runs (90 to 102 atoms): 126 to 154 s each on 16 vCPUs (AMD EPYC).", "optB88-vdW single point on a slab, with a search for lower electronic states, 2 runs (90 to 102 atoms): 44 to 65 s each on 16 vCPUs (AMD EPYC).", "RPBE single point on a slab, with a search for lower electronic states, 2 runs (90 to 102 atoms): 29 to 62 s each on 16 vCPUs (AMD EPYC).", "rev-vdW-DF2 force constants of an adsorbate by finite differences in the DFT code, 2 runs (102 atoms): 552 to 755 s each on 16 vCPUs (AMD EPYC)."]}